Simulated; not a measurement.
{"formula": "ZnCo2O4", "space_group": "Fd-3m", "property": "the electronic and static permittivities, Born charges and optical vibrations at Γ", "method": {"name": "the dielectric response, starting from the crystal as relaxed in PBE+U (U = 3.32 eV on Co)", "program": "our DFT code", "run_in": "PBE+U", "as_run": ["Our DFT code calculated the response to a field and the vibrations at Γ by perturbation theory in PBE+U, for the relaxed crystal."], "by_quantity": ["birefringence: PBE+U, of the electrons alone, at long wavelengths; in size", "refractive index: PBE+U, of the electrons alone, at long wavelengths"], "in_general": "Perturbation theory gives the electronic permittivity and, except in most magnets, the Born charges. Where it can't take the ground state's functional, another stands in. Harmonic vibrations give the ions' part. Against measurements, r²SCAN's electronic permittivity was typically 5% off (HSE06's 2%), at worst 31% high or 66% low, and the top frequency 3%. Across 120 crystals, r²SCAN's static permittivity was typically 4% off below 20, and 21% above. Our DFT code gives the electrons' response and force constants. A repeat uses VASP. Our own scripts take slopes where runs give only forces or Berry phases, impose symmetry and sum rules, find the modes, and apply Gonze and Lee's formulas."}, "notes": ["Our DFT code calculated the response to a field and the vibrations at Γ by perturbation theory in PBE+U, for the relaxed crystal."], "values": {"electronic_permittivity": 6.71, "static_permittivity": 9.9, "refractive_index": 2.59, "birefringence": 0, "lowest_optical_vibration_at_Γ_in_cm⁻¹": 175, "highest_vibration_at_Γ_without_the_longitudinal_shift_in_cm⁻¹": 683, "highest_vibration_at_Γ_with_the_longitudinal_shift_in_cm⁻¹": 683}, "structure": {"origin_choice": 2, "cell": {"a": 8.159}, "sites": [["Zn", "8a", 0.125, 0.125, 0.125], ["Co", "16d", 0.5, 0.5, 0.5], ["O", "32e", 0.2642, 0.2642, 0.2642]], "relaxed_in": "PBE+U (U = 3.32 eV on Co)", "starting_structure": "a calculated one from the Materials Project"}, "notes_on_the_results": {"notes": ["Electronic permittivity ε∞, with the ions held: 6.71. Well below the gap and above the vibrations, the mean gives a refractive index of 2.590.", "Born charges in e, as means over directions: Zn +2.28, Co +2.24 (principal values +1.54, +1.54 and +3.64), O −1.69.", "Static permittivity, with the ions free and the cell held: 9.86. Of the 3.15 that the ions add to the mean, 1.60 comes from the vibration at 558 cm⁻¹ (kinetic energy 71% O and 29% Co), 0.93 from that at 192 cm⁻¹ (65% Zn and 26% Co) and 0.39 from that at 640 cm⁻¹ (83% O and 16% Co). The polar vibrations' mean frequency, weighted by what each adds and taken over inverse squares, is 310 cm⁻¹.", "Optical vibrations at Γ, without the longitudinal shift, in cm⁻¹: 175 (×3), 192* (×3), 239 (×3), 356 (×2), 375* (×3), 450 (×3), 460, 481 (×2), 508 (×3), 511 (×2), 513 (×3), 558* (×3), 602 (×3), 640* (×3), 665, 683. Those marked * are infrared-active. The lowest one's kinetic energy is 95% Zn, and the highest one's 100% O. With the field that a long polar wave brings, the polar vibrations reach 678 cm⁻¹ at most, so the highest frequency is still the 683 of one that isn't polar."]}, "run_times": {"this_calculation": ["Our DFT code, PBE+U DFPT Γ-point phonons, permittivity and Born charges with their ground state (14 atoms, 5×5×5 k-mesh, 6×6×6 k-mesh for the field's response in a reduced basis): 2.4 min on 4 vCPUs (AMD EPYC)."]}}